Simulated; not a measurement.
{"formula": "V6WRh", "space_group": "Cmmm", "property": "Bader charges", "method": {"name": "r²SCAN, with Bader's analysis of the density", "program": "our DFT code", "known_error": "In our tests on over 100 crystals, our DFT code's and VASP's mean charges of an element differed by 0.01 e in the median, and by about 0.3 e at most, in perchlorates, where our DFT code's match a calculation with all the electrons."}, "notes": ["Sites are numbered by element in the order of the structure's list, and are given only where an element's atoms differ by 0.05 e or more.", "A Bader charge is not an oxidation state: in a salt it's usually smaller, and in an alloy it also counts how the atoms share the space.", "Our own script averages the atoms' charges, and gives any maximum of the density on a bond between two like atoms of a non-metal or metalloid to those atoms.", "Electrons between the atoms, as in an electride, count as an atom's unless the density has a maximum there.", "The values leave out spin–orbit coupling."], "values": {"mean_charges_e": {"V": 0.48, "W": -1.13, "Rh": -1.73}, "charges_of_unlike_sites_e": {"V1": 0.55, "V2": 0.55, "V3": 0.32}, "mean_basin_volumes_Å3": {"V": 11.5, "W": 19.5, "Rh": 19.7}}, "structure": {"cell": {"a": 6.008, "b": 8.528, "c": 4.226}, "sites": [["V", "4e", 0.25, 0.25, 0], ["V", "4h", 0.2462, 0, 0.5], ["V", "4j", 0, 0.249, 0.5], ["W", "2a", 0, 0, 0], ["Rh", "2b", 0.5, 0, 0]], "relaxed_in": "r²SCAN", "starting_structure": "a calculated one from the Alexandria database"}, "ground_state": {"method": "r²SCAN", "program": "our DFT code", "energy_above_hull_meV_per_atom": 18, "magnetic_order": "none"}, "run_times": {"this_property": ["Our DFT code, r²SCAN single point with Bader charges (8 atoms, 768 k-points): 46 s on 4 vCPUs (AMD EPYC)."]}}